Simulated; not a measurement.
{"material": "amorphous Si₆₆Al₁₄Ti₁₂B₈ oxide", "family": "silicate glasses and oxynitrides", "design": {"base": "Si", "second": "Al", "second_percent": 14, "third": "B", "third_percent": 8, "fourth": "Ti", "fourth_percent": 12, "nitrogen": 0}, "nominal_atomic_percent": {"Al": 4.84, "B": 2.77, "O": 65.4, "Si": 22.84, "Ti": 4.15}, "method": "The learned potential PET-MAD-S 1.6 cooled 6 melts of about 101 atoms (starting temperature 4200 to 4500 K) at 120 K/ps, with its pressure corrected to DFT's, to 45% of their starting temperature, and then to 300 K in a few ps. r²SCAN+rVV10 then relaxed each glass's atoms and volume at 0 K. Springs kept the hot anions from pairing. So fast a quench leaves more disorder than a real glass has, and the composition may really crystallise or unmix. VASP then calculated the cells in r²SCAN+rVV10 at one k-point, without spin. A cell counts as relaxed if no force is over 0.15 eV/Å. A learned potential proposes how the ions follow a strain or a field, and directions in which it slides are pinned. That can leave one cell's modulus a fifth too high. The moduli are Voigt's averages, an upper bound. Neighbours are counted within 1.32 times the cation's usual distance to its three nearest anions, and their means are over the cations. The mean bond length averages each kind of bond's median. The formation energy is from the elements' crystals and molecules, whose runs had their own cutoff and k-meshes, with no correction. The electrons' responses are plain r²SCAN's. The spectrum is of independent electrons on a finer mesh, with the empty bands raised by HSE06's shift. Tauc's line is fitted where α is 30,000 to 100,000 per cm, and no gap is given where it ends well below the cells' lowest transitions. The index is at 633 nm, from ε∞ in a finite field, with that spectrum's dispersion.", "check_against_measurements": {"summary": "Against measurements on dense films and bulk glasses of oxides and oxynitrides, this method's mean error, and its root-mean-square error in a change, were: density 1% low and 5% (45 cases); Young's modulus 18% low and 21% (29 cases); index 1% high and 3% (34 cases); dielectric constant κ 3% low and 37% (76 cases); Tauc gap 13% low and 23% (31 cases, and 1 with no value). Over amorphous materials of all sorts, they were 1% high and 2% for 50 bond lengths, and 1% high and 13% for 53 coordination numbers. No formation energy or thermal conductivity was compared.", "properties": {"density": {"bar": "met", "least_change_taken_as_resolved": "12%"}, "Young's modulus": {"bar": "missed, with an error in a change of 21% (23% among films), against a bar of 11% and 64% for predicting no change", "least_change_taken_as_resolved": "26%"}, "refractive index": {"bar": "missed, with an error in a change of 4.1% among films, against a bar of 3.5% and 19% for predicting no change", "least_change_taken_as_resolved": "7%"}, "dielectric constant κ": {"bar": "missed, with an error in a change of 37% (45% among films), against a bar of 15% and 90% for predicting no change", "least_change_taken_as_resolved": "45%"}, "Tauc gap": {"bar": "missed, with an error in a change of 23%, against a bar of 9% and 39% for predicting no change", "least_change_taken_as_resolved": "26%"}, "mean bond length": {"bar": "missed, with an error in a change of 2.7% among films, against a bar of 2% and 22% for predicting no change", "least_change_taken_as_resolved": "4%"}, "mean coordination number": {"bar": "missed, with an error in a change of 13% (15% among films), against a bar of 10% and 69% for predicting no change", "least_change_taken_as_resolved": "17%"}}}, "density_g_per_cm3": {"mean": 2.48, "standard_error": 0.047, "cells": 6}, "youngs_modulus_gpa": {"mean": 69.767, "standard_error": 3.929, "cells": 6}, "refractive_index": {"mean": 1.589, "standard_error": 0.02, "cells": 4}, "static_dielectric_constant": {"mean": 5.228, "standard_error": 0.226, "cells": 4}, "tauc_gap_ev": {"mean": 4.681, "standard_error": 0.279, "cells": 4}, "mean_coordination": {"mean": 4.014, "standard_error": 0.012, "cells": 6}, "mean_bond_length_angstrom": {"mean": 1.655, "standard_error": 0.001, "cells": 6}, "formation_energy_ev_per_atom": {"mean": -2.971, "standard_error": 0.007, "cells": 6}, "reuss_lower_bound_on_youngs_modulus_gpa": 60.787, "neighbours": {"Al": {"O": {"number": 4.241, "median_distance_angstrom": 1.77}}, "B": {"O": {"number": 3.059, "median_distance_angstrom": 1.367}}, "O": {"Al": {"number": 0.311, "median_distance_angstrom": 1.77}, "B": {"number": 0.132, "median_distance_angstrom": 1.367}, "Si": {"number": 1.4, "median_distance_angstrom": 1.621}, "Ti": {"number": 0.281, "median_distance_angstrom": 1.832}}, "Si": {"O": {"number": 4.007, "median_distance_angstrom": 1.621}}, "Ti": {"O": {"number": 4.44, "median_distance_angstrom": 1.832}}}, "spectrum": {"note": "Near and below the gap it includes the defect states that so fast a quench leaves.", "photon_energy_ev": [3.7, 4.2, 4.7, 5.2, 5.7, 6.2, 6.7, 7.2, 7.7], "epsilon_2": [0.0, 0.001, 0.013, 0.146, 0.352, 0.717, 0.845, 0.88, 0.912]}, "notes_on_the_results": {"remarks": ["HSE06's highest filled and lowest empty levels at Γ, which may be a defect's, lie 5.05, 4.83, 4.63, 4.15 eV apart in the cells. It puts the six levels on each side of the gap 1.35 eV further apart, on average, than r²SCAN does.", "Tauc's line is fitted to the cells' mean r²SCAN spectrum of independent electrons, raised by that much, where α is 30,000 to 100,000 cm⁻¹. α first reaches 10,000 cm⁻¹ at 5.10 eV and 100,000 cm⁻¹ at 6.00 eV.", "The cells' own indices are 1.558, 1.589, 1.564, 1.644, and those cells' mean density is 2.516 g/cm³."]}, "run_times": ["melt and quench on the learned potential PET-MAD-S 1.6 (with VASP's single points, to correct its pressure), 6 runs (99 to 101 atoms): 3,192 to 3,890 s each on 4 vCPUs (Intel Xeon).", "r²SCAN+rVV10 relaxation in VASP, 6 runs (99 to 101 atoms): 365 to 1,786 s each on 16 vCPUs (AMD EPYC, Intel Xeon).", "r²SCAN response to a field in VASP, 4 runs (99 to 101 atoms): 760 to 2,585 s each on 16 vCPUs (AMD EPYC, Intel Xeon).", "r²SCAN+rVV10 force constants in VASP, 4 runs (99 to 101 atoms): 443 to 706 s each on 16 vCPUs (AMD EPYC, Intel Xeon).", "r²SCAN+rVV10 elastic constants in VASP, 6 runs (99 to 101 atoms): 954 to 1,400 s each on 16 vCPUs (AMD EPYC, Intel Xeon).", "HSE06 levels in VASP, 4 runs (99 to 101 atoms): 122 to 220 s each on 16 vCPUs (AMD EPYC, Intel Xeon).", "r²SCAN optical spectrum in VASP, 4 runs (99 to 101 atoms): 680 to 954 s each on 16 vCPUs (AMD EPYC).", "r²SCAN response to a field in VASP (again, by damped steps, as the Born charges had missed their sum rule), 2 runs (101 atoms): 1,017 to 2,738 s each on 16 vCPUs (AMD EPYC, Intel Xeon)."]}